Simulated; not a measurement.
{"formula": "Sc4Pd2Pt3", "space_group": "C2/m", "property": "Bader charges", "method": {"name": "r²SCAN, with Bader's analysis of the density", "program": "our DFT code", "known_error": "In our tests on over 100 crystals, our DFT code's and VASP's mean charges of an element differed by 0.01 e in the median, and by about 0.3 e at most, in perchlorates, where our DFT code's match a calculation with all the electrons."}, "notes": ["Sites are numbered by element in the order of the structure's list, and are given only where an element's atoms differ by 0.05 e or more.", "A Bader charge is not an oxidation state: in a salt it's usually smaller, and in an alloy it also counts how the atoms share the space.", "Our own script averages the atoms' charges, and gives any maximum of the density on a bond between two like atoms of a non-metal or metalloid to those atoms.", "Electrons between the atoms, as in an electride, count as an atom's unless the density has a maximum there.", "The values leave out spin–orbit coupling."], "structure": {"cell": {"a": 8.714, "b": 4.21, "c": 8.609, "beta": 98.85}, "sites": [["Sc", "4i", 0.0376, 0, 0.3415], ["Sc", "4i", 0.3442, 0, 0.1144], ["Pd", "4i", 0.3158, 0, 0.7839], ["Pt", "2a", 0, 0, 0], ["Pt", "4i", 0.3451, 0, 0.4293]], "relaxed_in": "r²SCAN", "starting_structure": "a calculated one from the Alexandria database"}, "values": {"mean_charges_e": {"Sc": 1.62, "Pd": -0.96, "Pt": -1.52}, "charges_of_unlike_sites_e": {"Pt1": -1.88, "Pt2": -1.34}, "mean_basin_volumes_Å3": {"Sc": 10.2, "Pd": 20.8, "Pt": 24.5}}, "ground_state": {"method": "r²SCAN", "program": "our DFT code", "energy_above_hull_meV_per_atom": 97, "magnetic_order": "none"}, "run_times": {"this_property": ["Our DFT code, r²SCAN single point with Bader charges (9 atoms, 576 k-points): 20 s on 16 vCPUs (Intel Xeon)."]}}